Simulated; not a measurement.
{"formula": "Ba2MgZn4In3", "space_group": "P-4m2", "property": "Bader charges", "method": {"name": "r²SCAN, with Bader's analysis of the density", "program": "our DFT code", "known_error": "In our tests on over 100 crystals, our DFT code's and VASP's mean charges of an element differed by 0.01 e in the median, and by about 0.3 e at most, in perchlorates, where our DFT code's match a calculation with all the electrons."}, "notes": ["Sites are numbered by element in the order of the structure's list, and are given only where an element's atoms differ by 0.05 e or more.", "A Bader charge is not an oxidation state: in a salt it's usually smaller, and in an alloy it also counts how the atoms share the space.", "Our own script averages the atoms' charges, and gives any maximum of the density on a bond between two like atoms of a non-metal or metalloid to those atoms.", "Electrons between the atoms, as in an electride, count as an atom's unless the density has a maximum there."], "values": {"mean_charges_e": {"Ba": 1.22, "Mg": 1.29, "Zn": -0.59, "In": -0.45}, "charges_of_unlike_sites_e": {"Zn1": -0.25, "Zn2": -0.25, "Zn3": -0.93, "In1": -0.57, "In2": -0.39}, "mean_basin_volumes_Å3": {"Ba": 28.4, "Mg": 10.2, "Zn": 24.9, "In": 29.7}}, "structure": {"cell": {"a": 4.724, "c": 11.455}, "sites": [["Ba", "2g", 0, 0.5, 0.2587], ["Mg", "1a", 0, 0, 0], ["Zn", "1c", 0.5, 0.5, 0.5], ["Zn", "1d", 0, 0, 0.5], ["Zn", "2g", 0, 0.5, 0.8667], ["In", "1b", 0.5, 0.5, 0], ["In", "2g", 0, 0.5, 0.626]], "relaxed_in": "r²SCAN", "starting_structure": "a calculated one from the Alexandria database"}, "ground_state": {"method": "r²SCAN", "program": "our DFT code", "energy_above_hull_meV_per_atom": 68, "magnetic_order": "none"}, "run_times": {"this_property": ["Our DFT code, r²SCAN single point with Bader charges (10 atoms, 384 k-points): 41 s on 4 vCPUs (AMD EPYC)."]}}